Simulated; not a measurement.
{"formula": "MgTi5Co4", "space_group": "P4/mmm", "property": "magnetic ground state among collinear orders", "method": {"name": "r²SCAN", "program": "dft", "known_error": "On metals of V to Ni other than oxides and halides in our tests, it told rightly whether a magnet has a net moment or is an antiferromagnet in 82 of 96, made strong magnets' net moments 14% too large on average, and gave moments to 13 of 22 that have no magnetic order. Its competing phases and elements may have used any of our builds. Put on one zero, their energies agreed within 0.13 meV per atom in nine of ten, but about one magnetic run in fifty ended in another state."}, "notes": ["The moments are spins alone, and a site's is that within a sphere whose radius is about 0.4 of its atom's shortest bond.", "A label such as Ti1 counts that element's sites, in the structure's order.", "r²SCAN puts the magnetic metals Cr, Fe and Co too low in energy beside many of their compounds, so one that has been made can seem unstable, most of all where that element is among its competing phases.", "Plain r²SCAN's moments in the antiferromagnetic metals that we tested were about right where the measured ones are large, but 1 to 2 μB too high where those are about 2 μB or less. Plain r²SCAN also gives moments, small or large, to many metals that have no magnetic order."], "caution": "Some of these results are doubtful; see the notes after them.", "values": {"magnetic_order": "antiferromagnetic", "kind_of_order_is_decided_in_this_method": false, "net_moment_μB_per_formula_unit": 0.0, "site_moments_μB": {"Ti1": [0.29, -0.29], "Ti2": [0.47, -0.47], "Ti3": [0.29, -0.29], "Co1": [1.41, -1.41], "Co2": [1.38, -1.38]}, "list_of_orders": [{"order": "the ground state's order (spins opposed in none of the Co1–Ti2 pairs at 2.61 Å, none of the Co1–Co2 pairs at 2.96 Å, none of the Co2–Co2 pairs at 2.98 Å and all of the Ti2–Ti2 pairs at 4.46 Å)", "energy_meV_per_magnetic_atom": -1.8}, {"order": "parallel spins", "energy_meV_per_magnetic_atom": 0}, {"order": "spins opposed in none of the Co1–Ti2 pairs at 2.61 Å, none of the Co1–Co2 pairs at 2.96 Å, 1/5 of the Co2–Co2 pairs at 2.98 Å and all of the Ti2–Ti2 pairs at 4.46 Å", "energy_meV_per_magnetic_atom": 19.7}, {"order": "spins opposed in all of the Co1–Ti2 pairs at 2.61 Å, none of the Co1–Co2 pairs at 2.96 Å, none of the Co2–Co2 pairs at 2.98 Å and all of the Ti2–Ti2 pairs at 4.46 Å (0.7 μB on Ti)", "energy_meV_per_magnetic_atom": 20}]}, "structure": {"cell": {"a": 2.98, "c": 16.439}, "sites": [["Mg", "1a", 0, 0, 0], ["Ti", "1d", 0.5, 0.5, 0.5], ["Ti", "2h", 0.5, 0.5, 0.1358], ["Ti", "2h", 0.5, 0.5, 0.318], ["Co", "2g", 0, 0, 0.2291], ["Co", "2g", 0, 0, 0.4092]], "relaxed_in": "r²SCAN", "starting_structure": "a calculated one from the Alexandria database"}, "ground_state": {"method": "r²SCAN", "program": "dft", "energy_above_hull_meV_per_atom": 56}, "notes_on_the_results": {"notes": ["By their coarse meshes of k-points, the list's energies can be several meV off.", "The magnetic order is undecided, since the lowest states are too close to rank with confidence. One of them has a net moment of 5.5 μB per formula unit, and the values are for another. Spins are parallel out to 7.30 Å, and opposed in all of the Co1–Co1 pairs at 7.53 Å and in all at 8.10 Å.", "This is the lowest state found from 34 collinear starts. The list's distances and energies, per Co, are from rougher runs with fewer k-points, on the structure relaxed from parallel spins. With the full k-points, and relaxed only where that promised a gain, this state lies 1.4 meV per Co below parallel spins. Relaxing this order promised next to no gain, so its structure is the one to which the parallel start relaxed. The list leaves out further states, from +25 up."]}}